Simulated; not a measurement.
{"formula": "IrGeP", "space_group": "Pmn2_1", "property": "infrared spectrum", "method": {"name": "r²SCAN, from the harmonic vibrations at Γ and the Born charges", "program": "dft", "known_error": "In our tests of r²SCAN on 200 measured infrared and Raman lines of 41 crystals, half of the frequencies were within 1.6% and nine in ten within 7%, soft ones worst, but no intensity was compared with a measurement."}, "notes": ["By symmetry, the optical modes are 3A2, seen in Raman spectra alone; and 5A1 + 2B1 + 5B2, seen in both Raman and infrared spectra.", "Only a few kinds of bond are examined in naming a mode's motion, so it may also stretch others.", "The lines are at their harmonic, transverse frequencies. Stability away from Γ wasn't calculated. Intensities are areas, averaged over directions and for a mole of the formula as it's written. A relative one has the largest as 100, and is null where symmetry forbids the line. Brackets give the direction of the field that is absorbed. Only the main shares of the kinetic energy are given.", "The values leave out spin–orbit coupling."], "caution": "Some of these results are doubtful; see the notes after them.", "structure": {"cell": {"a": 2.904, "b": 5.388, "c": 6.101}, "sites": [["Ir", "2a", 0, 0.2265, 0], ["Ge", "2a", 0, 0.4099, 0.3724], ["P", "2a", 0, 0.0816, 0.6323]], "relaxed_in": "r²SCAN", "starting_structure": "a calculated one from the Alexandria database"}, "values": {"infrared_active_lines": 12, "strongest_line_cm-1": null}, "ground_state": {"method": "r²SCAN", "program": "dft", "energy_above_hull_meV_per_atom": 10, "magnetic_order": "none"}, "notes_on_the_results": {"notes": ["In r²SCAN the gap is only 0.17 eV, under the 0.3 eV that we ask of an infrared spectrum. So the spectrum's numbers are only as calculated, and none but the number of lines counts as a value.", "The Born charges, as means over directions and each element's atoms, are −5.07 for Ir, 2.80 for Ge and 2.27 for P. A line's dipole needn't follow from the mean Born charges, since their principal values run from −5.89 to −3.68 for Ir and from 1.73 to 2.93 for P.", "The remaining notes are on the crystal's structure and ground state.", "In r²SCAN, a gap as narrow as this crystal's is often half the real one, or less."]}, "run_times": {"this_property": ["r²SCAN DFPT Γ-point phonons, permittivity and Born charges with their ground state (6 atoms, 396 k-points, 1,620-point k-mesh for the density and further k-points of its own for the field's response): 89 s on 16 vCPUs (AMD EPYC)."]}}